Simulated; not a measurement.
{"formula": "Sn", "space_group": "P6_3/mmc", "property": "optical response and colour of a metal", "method": {"name": "r²SCAN", "program": "dft", "known_error": "In our tests on 21 metals, its reflectance near 633 nm missed the measured one by 4 percentage points in the median, but by 19 to 28 in copper, TiN and AuAl₂, and in an earlier test by 38 in VN."}, "notes": ["The spectrum is that of independent particles, without local fields or spin–orbit coupling. The free electrons' damping isn't calculated, but taken as 0.1 eV. The transitions between bands are smeared by 0.1 eV, and their lifetimes, which would smooth peaks and dips, are left out.", "A reflectance is a flat surface's at normal incidence, and the colour is that of its mirror reflection in daylight. They and ε are means over polarisations. The film is free-standing and has that mean ε, and the sunlight is AM1.5G. The sphere is far smaller than the wavelength, and a value for a range is a mean over photon energy."], "caution": "Some of these results are doubtful; see the notes after them.", "values": {"unscreened_plasma_energy_of_free_electrons_eV": null, "polarisation_of_plasmon_and_onset": "none, as they are those of the mean ε", "lowest_plasmon_eV": null, "interband_onset_eV": null, "reflectance_percent": {"450 nm": 59, "550 nm": 50, "633 nm": 47, "650 nm": 46}, "permittivity_at_633_nm": {"ε1": 22, "ε2": 15}, "interband_ε2": {"0.5 eV": 3.0, "0.75 eV": 3.7, "1 eV": 4.2, "1.25 eV": 7.8, "1.5 eV": 9.6, "2 eV": 16, "3 eV": 21, "5 eV": 6.7}, "colour_CIELAB": {"L*": 76, "a*": 1, "b*": -8, "C*": 8}, "sunlight_absorbed_by_an_opaque_piece_percent": 53, "daylight_through_a_10_nm_film_percent": 19, "width_of_hyperbolic_range_eV": 0.0, "absorption_of_a_small_sphere_in_water_um2_per_um3": {"400 to 700 nm": 7.1, "700 to 1350 nm": 1.8}, "mean_interband_ε2_from_800_to_2500_nm": 5.7}, "structure": {"cell": {"a": 4.629, "c": 7.623}, "sites": [["Sn", "4f", "1/3", "2/3", 0.0629]], "relaxed_in": "r²SCAN", "starting_structure": "a calculated one from the Alexandria database"}, "ground_state": {"method": "r²SCAN", "program": "dft", "energy_above_hull_meV_per_atom": 17, "magnetic_order": "none"}, "notes_on_the_results": {"notes": ["In this method it is a semimetal, whose few free carriers depend on how the Fermi level is smeared. Their plasma energy comes out about 0.5 eV (0.6 across c and 0.3 along c), which is too rough to count as a value, and the plasmon gets none either.", "Up to 8 eV, the mean ε₂ of the transitions between bands has a local peak of 33 at 2.7 eV. It is already over 1 at 0.3 eV, the lowest energy that is looked at, so no onset is given.", "At 633 nm, depending on the polarisation, it reflects 45% across c and 51% along c, a contrast of 6 points.", "The absorption of a small sphere of it in water has no strong, clear peak between 0.5 and 5 eV, but rises to 62 μm² per μm³ by 5 eV. The sphere's plasmon needs ε₁ near −3.5 and a small ε₂.", "From 3.79 eV to 4.19 eV, ε₁ is negative for one polarisation and positive for another, and that is the widest of several such stretches. But to count as hyperbolic it has to be larger in size than ε₂ in both, and no such range is 0.05 eV wide. Within that stretch it comes nearest at 4.08 eV, where ε is −4.3 + 14i across c and 1.9 + 14i along c.", "The remaining notes are on the crystal's structure and ground state.", "Another structure of this formula, a measured one (COD 9008568) in space group Fd-3m, lies 17 meV per atom below the crystal.", "The ground state's bands, in r²SCAN, touch or overlap only slightly, and that functional can close a real gap."]}, "run_times": {"this_property": ["r²SCAN single point with independent-particle optics (4 atoms, 320 k-points, 66 bands, k·p interpolation between the k-points): 29 s on 4 vCPUs (AMD EPYC)."]}}